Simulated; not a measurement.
{"formula": "Ce2PuS6", "space_group": "Immm", "property": "effective masses", "method": {"name": "r²SCAN without spin–orbit coupling or phonons, as the bare bands' conductivity masses, averaged over each edge's carriers at 300 K", "program": "The DFT code and BoltzTraP2 26.3.1", "known_error": "We have no test on magnets or on bands as narrow as its electrons', whose masses depend strongly on the functional, and whose real carriers often hop as small polarons."}, "notes": ["A carrier's mass is the harmonic mean over directions.", "The distance to the next band is the least at one k-point, among the states within 0.1 eV of the edge.", "The moments are held in their order, which a real crystal may have lost at 300 K. Another order, even of nearly the same energy, can halve or double a heavy mass.", "Values are capped at 50 mₑ. A heavier mass is only rough, and the interpolation's noise can make it far too light.", "In reality an actinide's 5f bands are much changed by spin–orbit coupling and by correlation, which are left out, so the figures for any edge that is made of them are only a rough guide.", "The remaining notes are on the crystal's structure and ground state.", "r²SCAN leaves the 4f electron of trivalent Ce at the Fermi level, which can make an insulator a metal. A partly filled 4f shell has several states in r²SCAN, and a calculation can end in one that is up to 0.1 eV per atom above the lowest.", "A partly filled 5f shell has several states in r²SCAN, and a calculation can end in one that is up to 0.1 eV per atom above the lowest, with another gap and another ranking of the magnetic orders.", "r²SCAN puts the filled 5f levels of plutonium too high and the empty ones too low, so the real gap may be much wider than r²SCAN's.", "With spin–orbit coupling a gap in r²SCAN is usually too narrow, so it needn't be nearer the real one than the gap without.", "r²SCAN can choose the wrong magnetic order, or give one to a crystal that really has none."], "caution": "Some of these results are doubtful; see the notes after them.", "values": {"electron_mass_mₑ": 16, "electron_masses_by_direction_mₑ": {"along a": 5.8, "along c": "over 50", "along b": "over 50"}, "electron_density_of_states_mass_mₑ": 13, "effective_density_of_conduction_states_at_300_K_per_cm3": 1.1e+21, "distance_to_the_next_conduction_band_of_its_spin_eV": 0.0, "hole_mass_mₑ": 0.88, "hole_masses_by_direction_mₑ": {"along b": 0.37, "along c": 2.3, "along a": 3.5}, "hole_density_of_states_mass_mₑ": 1.4, "effective_density_of_valence_states_at_300_K_per_cm3": 4.3e+19, "distance_to_the_next_valence_band_of_its_spin_eV": 0.17}, "structure": {"cell": {"a": 4.631, "b": 6.582, "c": 13.717}, "sites": [["Ce", "4i", 0, 0, 0.3334], ["Pu", "2a", 0, 0, 0], ["S", "4h", 0, 0.2555, 0.5], ["S", "8l", 0, 0.2511, 0.1646]], "relaxed_in": "r²SCAN", "starting_structure": "a calculated one from the Alexandria database"}, "ground_state": {"method": "r²SCAN", "program": "dft", "energy_above_hull_meV_per_atom": 41, "magnetic_order": "antiferromagnetic"}, "notes_on_the_results": {"notes": ["Electrons: 5.78 mₑ along a, 92 along c and 160 along b, with a harmonic mean of 15.8. Their density-of-states mass, with all bands and valleys, is 12.8 mₑ. At the edge's own wavevector, the next band of its spin lies 0.09 eV higher. Among the states within 0.1 eV of the edge, that vertical distance falls to zero.", "The gap of these bands, 0.57 eV, is well under HSE06's, 1.36, so their edges may be other states than the real ones, or have other shapes.", "The conduction band may be cerium's 4f, which r²SCAN misplaces.", "The magnetic cell is twice as large as the crystal's primitive cell. That folds the bands, so the next band can be the same one, brought from another wavevector.", "The remaining notes are on the crystal's structure and ground state.", "The ground state's moments on plutonium are the spins alone, without the orbital moments that spin–orbit coupling brings. The real moments on plutonium, and their order, may be quite different, or they may vanish.", "Its Ce comes out tetravalent, with no moment, which is doubtful in a compound without N, O, F or Cl: in our tests Ce was trivalent in all 30 such compounds that had a gap and a measured structure, though most of their formulas ask for that. So the real crystal, if it exists, may have moments on Ce, and then a narrower gap or none, whatever the method's usual error."]}, "run_times": {"this_property": ["r²SCAN single point with band energies, 6 runs (18 atoms, 128 k-points, spin-polarised): from 78 s (bands at 49 k-points) to 3.9 min (bands at 320 k-points) on 16 vCPUs, summing to 17 min.", "BoltzTraP2, band interpolation and Boltzmann transport (18 atoms, 42 bands, 612 irreducible k-points): 41 s on 4 vCPUs (AMD EPYC).", "Together these used 4.7 vCPU-hours."]}}